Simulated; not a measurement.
{"formula": "CdZnS2", "space_group": "Pmc2_1", "property": "spontaneous polarisation and its reversal", "method": {"name": "r²SCAN, by the Berry phase along a path from a relaxed non-polar structure, at 0 K", "program": "The DFT code, with our own scripts for that structure, the path, the branch and the barrier", "known_error": "In our tests on 22 ferroelectric phases, the polarisation at 0 K was typically 28% from the one measured at finite temperature and usually too high, by half or more in all five with barriers under 5 meV per atom. At worst it was 6.6 times the measured one in SrBi₂Ta₂O₉ and 3.5 times in Sn₂P₂S₆, or 1.9 and 2.3 times other published values, which we took up only after seeing those misses. No measurement tests the barrier or the field."}, "notes": ["The polarisation is the change from the reference, a non-polar structure halfway to the reversed crystal, on the one branch that the Berry phase follows over 7 points of a path from there to the crystal, which are interpolated and not relaxed. It is the charge that this route carries, and one that moves other atoms, or turns whole molecules, can give another size or the opposite sign.", "The reference was relaxed with its symmetry held, and is given with its own axes, origin and order of sites.", "The shifts of the crystal's sites run from the reference to the crystal, and are measured from the mean of the S atoms.", "The reference is the top of the path. Another route could be easier.", "The ideal field comes from the path's steepest slope of the energy against the polarisation, with the whole crystal turning over at once. Real crystals switch at far lower fields, by moving the walls between domains, if they don't break down first.", "The remaining notes are on the crystal's structure and ground state.", "The gap in r²SCAN is typically 20 to 30% too narrow, by our tests."], "structure": {"cell": {"a": 3.951, "b": 6.937, "c": 6.517}, "sites": [["Cd", "2a", 0, 0.1717, 0], ["Zn", "2b", 0.5, 0.3381, 0.4962], ["S", "2a", 0, 0.1804, 0.3904], ["S", "2b", 0.5, 0.3532, 0.8548]], "relaxed_in": "r²SCAN", "starting_structure": "a calculated one from the Alexandria database"}, "values": {"spontaneous_polarisation_μC_per_cm2": 58.2, "switching_barrier_upper_bound_meV_per_atom": 146, "polar_well_depth_upper_bound_meV_per_atom": 146, "ideal_switching_field_upper_bound_MV_per_cm": 30.9, "its_components_along_the_axes_μC_per_cm2": {"c": 58.2}, "quanta_between_branches_μC_per_cm2": {"c": 58.5}, "shifts_along_the_polarisation_Å": {"Cd": 0.83, "Zn": 0.81, "S1": 0.12, "S2": -0.12}, "reference_band_gap_eV": 1.67, "reference_energy_above_the_crystal_meV_per_atom": 146, "reference_structure": {"space_group": "Pmma", "cell": {"a": 5.81, "b": 4.137, "c": 7.294}, "sites": [["Cd", "2e", 0.25, 0, 0.1647], ["Zn", "2f", 0.25, 0.5, 0.664], ["S", "2e", 0.25, 0, 0.8181], ["S", "2f", 0.25, 0.5, 0.3511]]}}, "ground_state": {"method": "r²SCAN", "program": "dft", "energy_above_hull_meV_per_atom": 13, "magnetic_order": "none"}, "notes_on_the_results": {"notes": ["The path has a gap at every point that was calculated."]}, "run_times": {"this_property": ["r²SCAN relaxation, 2 runs (8 atoms): 15 s (48 k-points, 4 steps) and 50 s (54 k-points, 11 steps) on 4 vCPUs (Intel Xeon).", "r²SCAN single point (8 atoms, 210 k-points): 7 s on 4 vCPUs (Intel Xeon).", "r²SCAN single point with band energies, 2 runs (8 atoms, 48 k-points): 4 s (bands at 4 k-points) and 12 s (bands at 87 k-points) on 4 vCPUs (Intel Xeon).", "r²SCAN single point with Berry-phase polarisation, 7 runs (8 atoms, 270 k-points): 30 to 54 s each on 4 vCPUs (Intel Xeon), summing to 4.9 min.", "Together these used 26 vCPU-minutes."]}}